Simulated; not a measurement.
{"formula": "Cu6RhF12", "space_group": "R-3", "property": "plasma frequency and Fermi velocity", "method": {"name": "r²SCAN+U (U = 3 eV on Cu)", "program": "The DFT code and BoltzTraP2 26.3.1", "known_error": "In our tests on 28 metals, its plasma frequencies missed the measured ones by 13% in the median and were mostly too high, most of all in the magnets Fe and FeSn, at 1.7 and 2.6 times the measured."}, "notes": ["BoltzTraP2 interpolated the bands from 3352 irreducible k-points. The sums over the Fermi surface are at 300 K, without spin–orbit coupling. The plasma frequency is Drude's, unscreened. All electrons are taken to have one mean free path λ, which isn't calculated. Correlations that make electrons heavier are left out.", "These figures depend on the U, and this method can leave a real Mott insulator metallic.", "These are the figures of the magnetic order that is given, and can change much with that order.", "The remaining notes are on the crystal's structure and ground state.", "r²SCAN+U can choose the wrong magnetic order, or give one to a crystal that really has none."], "caution": "The crystal's structure or ground state is in some doubt; see the notes after the results.", "structure": {"cell": {"a": 9.166, "c": 9.184}, "sites": [["Cu", "18f", 0.027, 0.2499, 0.6536], ["Rh", "3a", 0, 0, 0], ["F", "18f", -0.0011, 0.8183, 0.1187], ["F", "18f", 0.0098, 0.2069, 0.3782]], "relaxed_in": "r²SCAN+U (U = 3 eV on Cu)", "starting_structure": "a calculated one from the Alexandria database"}, "values": {"plasma_frequency_eV": 0.83, "rms_fermi_velocity_1e5_m_per_s": 0.85, "resistivity_times_mean_free_path_1e-16_ohm_m2": 64.1, "lowest_plasma_frequency_eV": 0.36, "highest_plasma_frequency_eV": 0.99, "resistivity_times_mean_free_path_along_best_axis_1e-16_ohm_m2": 46.5, "resistivity_times_mean_free_path_along_worst_axis_1e-16_ohm_m2": 264, "spin_polarisation_of_current_percent": -100}, "ground_state": {"method": "r²SCAN+U", "program": "dft", "energy_above_hull_meV_per_atom": 138, "magnetic_order": "ferromagnetic"}, "notes_on_the_results": {"notes": ["The plasma frequency is 0.99 eV in the ab plane and 0.36 along c, with a root mean square of 0.83.", "The resistivity times λ is 46.5 × 10⁻¹⁶ Ω m² in the ab plane and 264 along c, with a harmonic mean of 64.1.", "The mean plasma frequency is 0.00 eV for the majority spin and 0.83 eV for the minority spin, which add in squares. In these sums the two spins have 0.00 and 0.43 states per eV and atom. With one relaxation time, the current's spin polarisation is 100%, in favour of the minority spin.", "The remaining notes are on the crystal's structure and ground state.", "The crystal comes out as a metal with its U, which suits insulators: a U favours moments, and an order of charges or orbitals that would open a gap can be missed."]}, "run_times": {"this_property": ["r²SCAN+U single point with band energies, 20 runs (19 atoms, 8×8×8 k-mesh, spin-polarised): from 28 s (bands at 56 k-points) to 75 s (bands at 372 k-points) on 16 vCPUs (AMD EPYC), summing to 18 min.", "BoltzTraP2, band interpolation and Boltzmann transport, 4 runs (19 atoms, 6 bands): from 3 s (56 irreducible k-points) to 8 s (1,156 irreducible k-points) on 4 vCPUs (AMD EPYC), summing to 18 s.", "BoltzTraP2, band interpolation and Boltzmann transport (19 atoms, 6 bands, 3,352 irreducible k-points): 31 s on 32 vCPUs (Intel Xeon).", "Together these used 5.1 vCPU-hours."]}}